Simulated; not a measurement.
{"formula": "V6O13", "space_group": "C2/m", "property": "the elastic constants, and the bulk, shear and Young's moduli", "method": {"name": "small strains, starting from the crystal as relaxed in r²SCAN+rVV10", "program": "our DFT code", "run_in": "r²SCAN+rVV10", "as_run": ["Our DFT code strained the relaxed crystal, in r²SCAN+rVV10."], "in_general": "The cell is strained slightly along each independent direction, its atoms are relaxed, and the elastic constants are read from the stresses, in the ground state's own method and magnetic order. The moduli are Hill's means for a dense polycrystal at 0 K. They say how a perfect crystal gives at first, and nothing of when it yields or breaks. Our DFT code, VASP or ABINIT gives the forces and stresses, and our own scripts fit the constants to them. Outside our DFT code they also relax the atoms, and they correct VASP's stress for its cutoff.", "caveats": ["The ground state's runs didn't search the filling of the open d or f shell, so a state of lower energy, perhaps with a gap, may have been missed."]}, "notes": ["Our DFT code strained the relaxed crystal, in r²SCAN+rVV10."], "values": {"bulk_modulus_in_GPa": 192, "shear_modulus_in_GPa": 75, "Young's_modulus_in_GPa": 200}, "structure": {"cell": {"a": 11.843, "b": 3.65, "c": 10.094, "beta": 100.75}, "sites": [["V", "4i", 0.0879, 0, 0.6374], ["V", "4i", 0.1472, 0, -0.0008], ["V", "4i", 0.2103, 0, 0.3631], ["O", "2a", 0, 0, 0], ["O", "4i", 0.0631, 0, 0.408], ["O", "4i", 0.1138, 0, 0.8037], ["O", "4i", 0.1768, 0, 0.198], ["O", "4i", 0.2515, 0, 0.5934], ["O", "4i", 0.3201, 0, 0.9991], ["O", "4i", 0.3796, 0, 0.3864]], "relaxed_in": "r²SCAN+rVV10", "starting_structure": "a measured one from the Crystallography Open Database"}, "notes_on_the_results": {"notes": ["Elastic constants in GPa (atoms relaxed under strains of about 2%, x along a and y in the plane of a and b): C₁₁ = 330, C₁₂ = 164, C₁₃ = 105, C₂₂ = 373, C₂₃ = 107, C₃₃ = 293, C₄₄ = 63.5, C₅₅ = 66.9, C₆₆ = 54.3, C₁₅ = 0.6, C₂₅ = −0.4, C₃₅ = 6.9, C₄₆ = −1.7.", "A polycrystal, by Hill's mean: bulk modulus 192 GPa, shear modulus 75.4 GPa, Young's modulus 200 GPa, Poisson's ratio 0.33."]}, "run_times": {"this_calculation": ["Our DFT code, r²SCAN+rVV10 relaxation in a fixed cell for the elastic constants, 9 runs (19 atoms, 1,350 k-points, spin-polarised): from 9.5 min to 33 min (both of those: 7 steps) on 16 vCPUs, summing to 3.2 h."]}}